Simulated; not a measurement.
{"formula": "Pd4PtAu", "space_group": "P4/mmm", "property": "Bader charges", "method": {"name": "r²SCAN, with Bader's analysis of the density", "program": "our DFT code", "known_error": "In our tests on over 100 crystals, our DFT code's and VASP's mean charges of an element differed by 0.01 e in the median, and by about 0.3 e at most, in perchlorates, where our DFT code's match a calculation with all the electrons."}, "notes": ["A Bader charge is not an oxidation state: in a salt it's usually smaller, and in an alloy it also counts how the atoms share the space.", "Our own script averages the atoms' charges, and gives any maximum of the density on a bond between two like atoms of a non-metal or metalloid to those atoms.", "Electrons between the atoms, as in an electride, count as an atom's unless the density has a maximum there.", "The values leave out spin–orbit coupling.", "The remaining notes are on the crystal's structure and ground state.", "The magnetic orders were compared without spin–orbit coupling, which is strong on Pt, and can change which is lowest."], "caution": "The crystal's structure or ground state is in some doubt; see the notes after the results.", "values": {"mean_charges_e": {"Pd": 0.05, "Pt": -0.12, "Au": -0.08}, "mean_basin_volumes_Å3": {"Pd": 14.8, "Pt": 16.3, "Au": 17.0}}, "structure": {"cell": {"a": 2.788, "c": 11.898}, "sites": [["Pd", "2g", 0, 0, 0.3267], ["Pd", "2h", 0.5, 0.5, 0.1631], ["Pt", "1a", 0, 0, 0], ["Au", "1d", 0.5, 0.5, 0.5]], "relaxed_in": "r²SCAN", "starting_structure": "a calculated one from the Alexandria database"}, "ground_state": {"method": "r²SCAN", "program": "our DFT code", "energy_above_hull_meV_per_atom": 18, "magnetic_order": "ferromagnetic", "kind_of_order_is_decided_in_this_method": false}, "notes_on_the_results": {"notes": ["The remaining notes are on the crystal's structure and ground state.", "The magnetic order is undecided, since the lowest states are too close to rank with confidence. DFT often gives a metal weak moments that the real one lacks, so this one's may not be real."]}, "run_times": {"this_property": ["Our DFT code, r²SCAN single point with Bader charges (6 atoms, 1,296 k-points, spin-polarised): 70 s on 4 vCPUs (AMD EPYC)."]}}